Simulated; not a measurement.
{"formula": "RhIrAl2", "space_group": "P4/mmm", "property": "relaxed structure and formation energy", "method": {"name": "r²SCAN", "program": "our DFT code", "known_error": "On alloys and other crystals with few anions or none in our tests, it missed measured formation enthalpies by 0.05 eV per atom and volumes by 1.5% on average. Its competing phases and elements may have used any of our builds. Put on one zero, their energies agreed within 0.13 meV per atom in nine of ten, but about one magnetic run in fifty ended in another state."}, "notes": ["A learned potential took the relaxation's first steps, and DFT finished it. No distortion of lower symmetry was looked for, except any that an order of spins or orbitals brings, so the crystal may be unstable against one.", "The values with spin–orbit coupling rest on a further run, with no atom moved. All the others leave it out. In our tests on six compounds, our DFT code and VASP differed by 0.01 eV per atom on average in the coupling's effect on the formation energy.", "The hull is built from a list of measured and predicted phases of these elements, in the same method. Most of those were relaxed by a learned potential and then loosely by DFT, which in a few left the potential's cell as it was.", "In our tests the cohesive energies of 22 transition metals missed by 0.4 eV per atom on average, and a compound carries its elements' errors in proportion.", "The states at the Fermi level are averaged over about 0.1 eV.", "The formation energy is relative to fcc Rh, fcc Ir and fcc Al."], "caution": "Some of these results are doubtful; see the notes after them.", "structure": {"cell": {"a": 4.227, "c": 2.98}, "sites": [["Rh", "1a", 0, 0, 0], ["Ir", "1c", 0.5, 0.5, 0], ["Al", "2e", 0, 0.5, 0.5]], "relaxed_in": "r²SCAN", "before_relaxation": {"source": "a calculated one from the Open Quantum Materials Database", "space_group": "P4/mmm", "cell": {"a": 4.27, "c": 2.998}, "sites": [["Rh", "1a", 0, 0, 0], ["Ir", "1c", 0.5, 0.5, 0], ["Al", "2e", 0, 0.5, 0.5]]}}, "values": {"formation_energy_eV_per_atom": -1.104, "energy_above_hull_meV_per_atom": 0, "cohesive_energy_eV_per_atom": 6.04, "band_gap_eV": 0.0, "states_at_fermi_level_per_eV_per_atom": 0.3, "unenhanced_sommerfeld_coefficient_mJ_per_K2_per_mol_of_atoms": 0.71, "density_g_per_cm3": 10.89, "volume_Å3_per_atom": 13.31, "magnetic_order": "none", "formation_energy_with_spin_orbit_eV_per_atom": -1.088, "band_gap_with_spin_orbit_eV": 0.0, "states_at_fermi_level_with_spin_orbit_per_eV_per_atom": 0.3, "dimensions_of_bonding": 3, "is_polar": false, "nearest_neighbours_Å": {"Ir–Al": 2.59, "Rh–Al": 2.59}, "neighbours": {"Rh": "8 Al at 2.59 Å, 2 Rh at 2.98 Å and 4 Ir at 2.99 Å", "Ir": "8 Al at 2.59 Å, 2 Ir at 2.98 Å and 4 Rh at 2.99 Å", "Al": "4 Rh at 2.59 Å, 4 Ir at 2.59 Å and 6 Al (2 at 2.98 and 4 at 2.99 Å)"}, "lowest_mixture_of_other_formulas": [{"formula": "Rh2IrAl3", "space_group": "P4/mmm", "share_of_atoms": 0.5, "formation_energy_eV_per_atom": -1.126, "structure_is_from": "Alexandria"}, {"formula": "RhIr2Al3", "space_group": "P4/mmm", "share_of_atoms": 0.5, "formation_energy_eV_per_atom": -1.083, "structure_is_from": "Alexandria"}], "energy_above_that_mixture_meV_per_atom": 0}, "notes_on_the_results": {"notes": ["Another structure of this formula, one from the Materials Project in space group Fm-3m, lies 3 meV per atom below the crystal, which counts as a tie, and has nearly the same volume.", "No lower state came from starting with parallel spins."]}, "run_times": {"relaxation_and_ground_state": ["The learned potential PET-MAD, first guess at the structure, which DFT may not use (4 atoms): 10 s on 4 vCPUs (Intel Xeon).", "Our DFT code, r²SCAN single point, 4 runs (4 atoms): from 4 s (588 k-points, light settings) to 8 s (160 k-points, spin-polarised) on 4 vCPUs (AMD EPYC), summing to 25 s.", "Our DFT code, r²SCAN relaxation (4 atoms, 686 k-points, 5 steps): 9 s on 4 vCPUs (AMD EPYC).", "Our DFT code, r²SCAN relaxation (4 atoms, 3,872 k-points, 5 steps): 9 s on 16 vCPUs (AMD EPYC).", "Our DFT code, r²SCAN single point with band energies (4 atoms, 800 k-points, bands at 354 k-points): 7 s on 4 vCPUs (AMD EPYC).", "Our DFT code, r²SCAN single point with density of states (4 atoms, 2,662 k-points): 8 s on 4 vCPUs (AMD EPYC).", "Our DFT code, r²SCAN+SOC single point with density of states (4 atoms, 2,662 k-points): 14 s on 16 vCPUs (AMD EPYC).", "Together these used 10 vCPU-minutes."]}}